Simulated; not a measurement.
{"material": "amorphous Ba₀.₈Be₀.₂O₁ on GaN", "family": "amorphous insulators on GaN and silicon carbide", "design": {"channel": "GaN", "host": "Ba", "guest": "Be", "share": 0.2, "nitrogen": 0}, "what": "one periodic stack of amorphous Ba₀.₈Be₀.₂O₁ and GaN(0001), with two interfaces", "formula": "Ba40Be10Ga120H18N120O59", "method": "Quenched from the melt with the learned potential PET-MAD, and partly relaxed in r²SCAN with the channel's inner planes held. The barriers use this stack's line-up, HSE06 edges for the channel, and dielectric-dependent PBE0 edges for the vibrating glass. The channel is two mirrored halves, whose backs are capped with hydrogen and face each other across a gap.", "check_against_measurements": {"summary": "Barriers for holes were compared with 18 photoemission values from three groups, mostly of simple oxides on GaN. A change of insulator within one group's values was 0.63 eV off, against 1.03 eV for predicting no change, but among the metal oxides alone it was hardly better than predicting no change. Barriers for electrons failed the same check (1.6 eV off, no better than no change), and oxynitrides, the interface's own dipole and the other properties are unchecked.", "properties": {"barrier for holes": {"bar": "missed, with an error in a change of 0.63 eV, where 0.5 was allowed and predicting no change gives 1.03", "least_change_taken_as_resolved": "0.65 eV"}}, "failed": {"barrier for electrons": "an error in a change of 1.63 eV, against a bar of 0.50 and 1.60 for predicting no change"}}, "known_limit": "Against 12 measured cases on GaN and SiC, ten of this method's conduction edges were within about 0.8 eV, as often high as low. MgO's was about 3 eV too low, and that of an oxide of Al and Ti 1.5 eV too high. So a change in the barrier for electrons between insulators was no better than predicting none.", "caveats": ["By our own rule, a cell is partly crystallised if its cations' strongest Bragg peak is over half a perfect crystal's. Glassy ones have 0.15 to 0.4 of it, and some lie between.", "The hybrid's gaps of these glasses can miss those of real films by about 2 eV either way. Silica's is 9.9 eV against a measured 8.9 (Afanas'ev and Stesmans, 2000), and MgO's barriers on GaN are 2.3 eV for holes and 0.1 for electrons, against a measured 1.2 and 2.8 (Supardan and colleagues, 2019)."], "quench_ps": 13.8, "partly_crystallised": false, "strongest_bragg_peak_of_the_cations": 0.151, "barriers_ev": {"electrons": 1.231, "holes": -0.38}, "r2scan_gap_at_one_k_point_ev": 1.2, "largest_force_left_ev_angstrom": 0.32, "structure_from_learned_potential": {"lattice_angstrom": [[9.567, 5.524, 0.0], [-9.567, 5.524, 0.0], [0.0, 0.0, 51.648]], "sites_fractional": [["Ga", 0.0138, 0.492, 0.5405], ["Ga", 0.1627, 0.8291, 0.5452], ["Ga", 0.0085, 0.0115, 0.5463], ["Ga", 0.1601, 0.3474, 0.5408], ["Ga", 0.3336, 0.667, 0.5345], ["Ga", 0.342, 0.1763, 0.5454], ["Ga", 0.4984, 0.5043, 0.5453], ["Ga", 0.671, 0.8346, 0.5455], ["Ga", 0.4922, 0.9956, 0.5464], ["Ga", 0.6832, 0.335, 0.5451], ["Ga", 0.8339, 0.6646, 0.5473], ["Ga", 0.8264, 0.1586, 0.534], ["N", 0.1674, 0.6679, 0.5291], ["N", 0.3298, 0.0007, 0.5325], ["N", 0.1736, 0.1804, 0.5324], ["N", 0.3345, 0.5006, 0.5289], ["N", 0.5027, 0.8355, 0.5315], ["N", 0.5134, 0.3412, 0.5328], ["N", 0.6684, 0.6674, 0.5324], ["N", 0.8362, 0.9965, 0.5307], ["N", 0.6585, 0.1589, 0.5307], ["N", 0.8471, 0.5039, 0.5321], ["N", 0.9991, 0.8371, 0.5332], ["N", 0.99, 0.3227, 0.5264], ["Ga", 0.1649, 0.6679, 0.4914], ["Ga", 0.3324, 0.0001, 0.4942], ["Ga", 0.1676, 0.1673, 0.4938], ["Ga", 0.3346, 0.4982, 0.4913], ["Ga", 0.5036, 0.8368, 0.4927], ["Ga", 0.5017, 0.3345, 0.4942], ["Ga", 0.6673, 0.6663, 0.4942], ["Ga", 0.8344, 0.9965, 0.4923], ["Ga", 0.6626, 0.1663, 0.4923], ["Ga", 0.8342, 0.5013, 0.4938], ["Ga", 0.9991, 0.8333, 0.4946], ["Ga", 0.0003, 0.3335, 0.4897], ["N", 0.0, 0.5, 0.4806], ["N", 0.1667, 0.8333, 0.4806], ["N", 0.0, 0.0, 0.4806], ["N", 0.1667, 0.3333, 0.4806], ["N", 0.3333, 0.6667, 0.4806], ["N", 0.3333, 0.1667, 0.4806], ["N", 0.5, 0.5, 0.4806], ["N", 0.6667, 0.8333, 0.4806], ["N", 0.5, 0.0, 0.4806], ["N", 0.6667, 0.3333, 0.4806], ["N", 0.8333, 0.6667, 0.4806], ["N", 0.8333, 0.1667, 0.4806], ["Ga", 0.0, 0.5, 0.4427], ["Ga", 0.1667, 0.8333, 0.4427], ["Ga", 0.0, 0.0, 0.4427], ["Ga", 0.1667, 0.3333, 0.4427], ["Ga", 0.3333, 0.6667, 0.4427], ["Ga", 0.3333, 0.1667, 0.4427], ["Ga", 0.5, 0.5, 0.4427], ["Ga", 0.6667, 0.8333, 0.4427], ["Ga", 0.5, 0.0, 0.4427], ["Ga", 0.6667, 0.3333, 0.4427], ["Ga", 0.8333, 0.6667, 0.4427], ["Ga", 0.8333, 0.1667, 0.4427], ["N", 0.1667, 0.6667, 0.4303], ["N", 0.3333, 1.0, 0.4303], ["N", 0.1667, 0.1667, 0.4303], ["N", 0.3333, 0.5, 0.4303], ["N", 0.5, 0.8333, 0.4303], ["N", 0.5, 0.3333, 0.4303], ["N", 0.6667, 0.6667, 0.4303], ["N", 0.8333, 1.0, 0.4303], ["N", 0.6667, 0.1667, 0.4303], ["N", 0.8333, 0.5, 0.4303], ["N", 0.0, 0.8333, 0.4303], ["N", 1.0, 0.3333, 0.4303], ["Ga", 0.1667, 0.6667, 0.3924], ["Ga", 0.3333, 1.0, 0.3924], ["Ga", 0.1667, 0.1667, 0.3924], ["Ga", 0.3333, 0.5, 0.3924], ["Ga", 0.5, 0.8333, 0.3924], ["Ga", 0.5, 0.3333, 0.3924], ["Ga", 0.6667, 0.6667, 0.3924], ["Ga", 0.8333, 1.0, 0.3924], ["Ga", 0.6667, 0.1667, 0.3924], ["Ga", 0.8333, 0.5, 0.3924], ["Ga", 0.0, 0.8333, 0.3924], ["Ga", 1.0, 0.3333, 0.3924], ["N", 0.0, 0.5, 0.38], ["N", 0.1667, 0.8333, 0.38], ["N", 0.0, 0.0, 0.38], ["N", 0.1667, 0.3333, 0.38], ["N", 0.3333, 0.6667, 0.38], ["N", 0.3333, 0.1667, 0.38], ["N", 0.5, 0.5, 0.38], ["N", 0.6667, 0.8333, 0.38], ["N", 0.5, 0.0, 0.38], ["N", 0.6667, 0.3333, 0.38], ["N", 0.8333, 0.6667, 0.38], ["N", 0.8333, 0.1667, 0.38], ["Ga", 0.0, 0.5, 0.3421], ["Ga", 0.1667, 0.8333, 0.3421], ["Ga", 0.0, 0.0, 0.3421], ["Ga", 0.1667, 0.3333, 0.3421], ["Ga", 0.3333, 0.6667, 0.3421], ["Ga", 0.3333, 0.1667, 0.3421], ["Ga", 0.5, 0.5, 0.3421], ["Ga", 0.6667, 0.8333, 0.3421], ["Ga", 0.5, 0.0, 0.3421], ["Ga", 0.6667, 0.3333, 0.3421], ["Ga", 0.8333, 0.6667, 0.3421], ["Ga", 0.8333, 0.1667, 0.3421], ["N", 0.1667, 0.6667, 0.3297], ["N", 0.3333, 1.0, 0.3297], ["N", 0.1667, 0.1667, 0.3297], ["N", 0.3333, 0.5, 0.3297], ["N", 0.5, 0.8333, 0.3297], ["N", 0.5, 0.3333, 0.3297], ["N", 0.6667, 0.6667, 0.3297], ["N", 0.8333, 1.0, 0.3297], ["N", 0.6667, 0.1667, 0.3297], ["N", 0.8333, 0.5, 0.3297], ["N", 0.0, 0.8333, 0.3297], ["N", 1.0, 0.3333, 0.3297], ["H", 0.3333, 1.0, 0.31], ["H", 0.1667, 0.1667, 0.31], ["H", 0.3333, 0.5, 0.31], ["H", 0.5, 0.8333, 0.31], ["H", 0.6667, 0.6667, 0.31], ["H", 0.6667, 0.1667, 0.31], ["H", 0.8333, 0.5, 0.31], ["H", 0.0, 0.8333, 0.31], ["H", 1.0, 0.3333, 0.31], ["Ga", 0.9987, 0.5052, 0.9995], ["Ga", 0.1624, 0.8297, 0.0107], ["Ga", 0.9961, 0.0024, 0.9975], ["Ga", 0.1706, 0.3358, 0.0062], ["Ga", 0.3302, 0.6624, 0.9986], ["Ga", 0.3468, 0.1584, 0.9995], ["Ga", 0.5031, 0.506, 0.9995], ["Ga", 0.6633, 0.8416, 0.9983], ["Ga", 0.4877, 0.0084, 0.0008], ["Ga", 0.6691, 0.3352, 0.9978], ["Ga", 0.8286, 0.6679, 0.9999], ["Ga", 0.8387, 0.167, 0.9984], ["N", 0.166, 0.664, 0.0132], ["N", 0.325, 0.9956, 0.0171], ["N", 0.1735, 0.1657, 0.0096], ["N", 0.3363, 0.5014, 0.0139], ["N", 0.4909, 0.8368, 0.0108], ["N", 0.5019, 0.3349, 0.011], ["N", 0.6665, 0.6744, 0.0121], ["N", 0.8348, 0.0021, 0.0127], ["N", 0.6685, 0.1674, 0.0107], ["N", 0.8317, 0.502, 0.0129], ["N", 0.9968, 0.8359, 0.012], ["N", 0.0027, 0.3385, 0.012], ["Ga", 0.167, 0.6629, 0.0515], ["Ga", 0.3351, 0.0016, 0.0535], ["Ga", 0.1675, 0.1643, 0.0501], ["Ga", 0.3357, 0.5017, 0.0513], ["Ga", 0.4991, 0.8339, 0.0494], ["Ga", 0.5013, 0.3345, 0.0495], ["Ga", 0.6665, 0.6682, 0.0499], ["Ga", 0.8328, 1.0, 0.0499], ["Ga", 0.6678, 0.1676, 0.0494], ["Ga", 0.8325, 0.4999, 0.0501], ["Ga", 0.9958, 0.8335, 0.0511], ["Ga", 0.9982, 0.3335, 0.0506], ["N", 0.0, 0.5, 0.0627], ["N", 0.1667, 0.8333, 0.0627], ["N", 0.0, 0.0, 0.0627], ["N", 0.1667, 0.3333, 0.0627], ["N", 0.3333, 0.6667, 0.0627], ["N", 0.3333, 0.1667, 0.0627], ["N", 0.5, 0.5, 0.0627], ["N", 0.6667, 0.8333, 0.0627], ["N", 0.5, 0.0, 0.0627], ["N", 0.6667, 0.3333, 0.0627], ["N", 0.8333, 0.6667, 0.0627], ["N", 0.8333, 0.1667, 0.0627], ["Ga", 0.0, 0.5, 0.1006], ["Ga", 0.1667, 0.8333, 0.1006], ["Ga", 0.0, 0.0, 0.1006], ["Ga", 0.1667, 0.3333, 0.1006], ["Ga", 0.3333, 0.6667, 0.1006], ["Ga", 0.3333, 0.1667, 0.1006], ["Ga", 0.5, 0.5, 0.1006], ["Ga", 0.6667, 0.8333, 0.1006], ["Ga", 0.5, 0.0, 0.1006], ["Ga", 0.6667, 0.3333, 0.1006], ["Ga", 0.8333, 0.6667, 0.1006], ["Ga", 0.8333, 0.1667, 0.1006], ["N", 0.1667, 0.6667, 0.113], ["N", 0.3333, 1.0, 0.113], ["N", 0.1667, 0.1667, 0.113], ["N", 0.3333, 0.5, 0.113], ["N", 0.5, 0.8333, 0.113], ["N", 0.5, 0.3333, 0.113], ["N", 0.6667, 0.6667, 0.113], ["N", 0.8333, 1.0, 0.113], ["N", 0.6667, 0.1667, 0.113], ["N", 0.8333, 0.5, 0.113], ["N", 0.0, 0.8333, 0.113], ["N", 1.0, 0.3333, 0.113], ["Ga", 0.1667, 0.6667, 0.1509], ["Ga", 0.3333, 1.0, 0.1509], ["Ga", 0.1667, 0.1667, 0.1509], ["Ga", 0.3333, 0.5, 0.1509], ["Ga", 0.5, 0.8333, 0.1509], ["Ga", 0.5, 0.3333, 0.1509], ["Ga", 0.6667, 0.6667, 0.1509], ["Ga", 0.8333, 1.0, 0.1509], ["Ga", 0.6667, 0.1667, 0.1509], ["Ga", 0.8333, 0.5, 0.1509], ["Ga", 0.0, 0.8333, 0.1509], ["Ga", 1.0, 0.3333, 0.1509], ["N", 0.0, 0.5, 0.1633], ["N", 0.1667, 0.8333, 0.1633], ["N", 0.0, 0.0, 0.1633], ["N", 0.1667, 0.3333, 0.1633], ["N", 0.3333, 0.6667, 0.1633], ["N", 0.3333, 0.1667, 0.1633], ["N", 0.5, 0.5, 0.1633], ["N", 0.6667, 0.8333, 0.1633], ["N", 0.5, 0.0, 0.1633], ["N", 0.6667, 0.3333, 0.1633], ["N", 0.8333, 0.6667, 0.1633], ["N", 0.8333, 0.1667, 0.1633], ["Ga", 0.0, 0.5, 0.2011], ["Ga", 0.1667, 0.8333, 0.2011], ["Ga", 0.0, 0.0, 0.2011], ["Ga", 0.1667, 0.3333, 0.2011], ["Ga", 0.3333, 0.6667, 0.2011], ["Ga", 0.3333, 0.1667, 0.2011], ["Ga", 0.5, 0.5, 0.2011], ["Ga", 0.6667, 0.8333, 0.2011], ["Ga", 0.5, 0.0, 0.2011], ["Ga", 0.6667, 0.3333, 0.2011], ["Ga", 0.8333, 0.6667, 0.2011], ["Ga", 0.8333, 0.1667, 0.2011], ["N", 0.1667, 0.6667, 0.2135], ["N", 0.3333, 1.0, 0.2135], ["N", 0.1667, 0.1667, 0.2135], ["N", 0.3333, 0.5, 0.2135], ["N", 0.5, 0.8333, 0.2135], ["N", 0.5, 0.3333, 0.2135], ["N", 0.6667, 0.6667, 0.2135], ["N", 0.8333, 1.0, 0.2135], ["N", 0.6667, 0.1667, 0.2135], ["N", 0.8333, 0.5, 0.2135], ["N", 0.0, 0.8333, 0.2135], ["N", 1.0, 0.3333, 0.2135], ["H", 0.3333, 1.0, 0.2333], ["H", 0.1667, 0.1667, 0.2333], ["H", 0.3333, 0.5, 0.2333], ["H", 0.5, 0.8333, 0.2333], ["H", 0.6667, 0.6667, 0.2333], ["H", 0.6667, 0.1667, 0.2333], ["H", 0.8333, 0.5, 0.2333], ["H", 0.0, 0.8333, 0.2333], ["H", 1.0, 0.3333, 0.2333], ["O", 0.3824, 0.3188, 0.64], ["Ba", 0.6937, 0.4542, 0.7933], ["O", 0.4864, 0.9812, 0.5818], ["Ba", 0.2154, 0.2937, 0.5998], ["O", 0.9084, 0.8372, 0.7236], ["Ba", 0.9951, 0.5515, 0.5999], ["O", 0.2073, 0.3484, 0.8661], ["Be", 0.4648, 0.2649, 0.7516], ["O", 0.8826, 0.1761, 0.9642], ["O", 0.4878, 0.8817, 0.9029], ["O", 0.2849, 0.1984, 0.7483], ["O", 0.9792, 0.955, 0.8052], ["Ba", 0.7218, 0.9958, 0.6718], ["O", 0.1293, 0.5377, 0.6382], ["O", 0.1525, 0.7815, 0.5794], ["O", 0.8635, 0.0473, 0.9201], ["Ba", 0.8897, 0.6015, 0.8863], ["Ba", 0.4322, 0.72, 0.5995], ["O", 0.3878, 0.7145, 0.7643], ["O", 0.3596, 0.1994, 0.5805], ["O", 0.2845, 0.9198, 0.6564], ["Ba", 0.3747, 0.9449, 0.7394], ["O", 0.6326, 0.5158, 0.8997], ["O", 0.7726, 0.7267, 0.7828], ["O", 0.4747, 0.2168, 0.7198], ["Ba", 0.0861, 0.0939, 0.8909], ["O", 0.385, 0.3629, 0.8279], ["O", 0.2127, 0.1363, 0.6985], ["Ba", 0.5493, 0.0239, 0.8075], ["O", 0.703, 0.1914, 0.6468], ["O", 0.5344, 0.7931, 0.8397], ["O", 0.9326, 0.2247, 0.7015], ["O", 0.736, 0.3237, 0.5787], ["Ba", 0.0207, 0.0906, 0.7367], ["Ba", 0.9144, 0.4217, 0.6675], ["Ba", 0.7198, 0.2118, 0.7346], ["O", 0.4237, 0.0877, 0.9727], ["O", 0.9878, 0.9947, 0.9621], ["Ba", 0.7565, 0.7669, 0.8315], ["O", 0.4997, 0.1745, 0.7725], ["Ba", 0.529, 0.3122, 0.8608], ["Ba", 0.7254, 0.1165, 0.6016], ["O", 0.8613, 0.4417, 0.764], ["Be", 0.9255, 0.8424, 0.7829], ["O", 0.0897, 0.5381, 0.8917], ["Be", 0.3666, 0.5314, 0.9528], ["Ba", 0.2653, 0.1275, 0.7975], ["O", 0.0731, 0.3425, 0.7451], ["Ba", 0.6434, 0.8276, 0.7458], ["Ba", 0.3772, 0.5986, 0.8083], ["Ba", 0.04, 0.8578, 0.6774], ["Be", 0.0466, 0.3548, 0.7157], ["O", 0.2854, 0.5961, 0.9659], ["Ba", 0.6882, 0.0032, 0.87], ["Be", 0.9012, 0.0613, 0.9491], ["O", 0.6767, 0.8634, 0.5803], ["O", 0.7009, 0.3708, 0.9628], ["Ba", 0.9524, 0.2851, 0.7884], ["O", 0.5645, 0.9649, 0.7115], ["O", 0.1058, 0.2176, 0.8215], ["O", 0.3646, 0.1443, 0.8945], ["O", 0.8142, 0.6373, 0.5825], ["Ba", 0.7181, 0.745, 0.9316], ["O", 0.9844, 0.5358, 0.9648], ["O", 0.8665, 0.6112, 0.8395], ["O", 0.3078, 0.9611, 0.8286], ["O", 0.9138, 0.0138, 0.852], ["Ba", 0.2903, 0.9844, 0.6075], ["O", 0.5388, 0.4287, 0.7562], ["Ba", 0.5733, 0.5728, 0.6619], ["Be", 0.2372, 0.3122, 0.8393], ["O", 0.0195, 0.0523, 0.5809], ["Ba", 0.3575, 0.5922, 0.8862], ["Ba", 0.2983, 0.9084, 0.8782], ["O", 0.124, 0.7917, 0.7208], ["Ba", 0.9965, 0.3769, 0.8524], ["O", 0.8054, 0.5781, 0.6712], ["Ba", 0.3098, 0.7144, 0.6714], ["Ba", 0.1383, 0.2505, 0.666], ["Ba", 0.4624, 0.1609, 0.6694], ["Ba", 0.4746, 0.3331, 0.9314], ["O", 0.5487, 0.6197, 0.7067], ["O", 0.048, 0.8447, 0.7669], ["O", 0.0394, 0.8421, 0.9056], ["Ba", 0.617, 0.0439, 0.9388], ["O", 0.4941, 0.5289, 0.965], ["Be", 0.8349, 0.5147, 0.9617], ["Be", 0.0275, 0.8244, 0.7371], ["Be", 0.3194, 0.1815, 0.7199], ["Ba", 0.0889, 0.7366, 0.8131], ["Ba", 0.1079, 0.8386, 0.9475], ["Ba", 0.3561, 0.4775, 0.737], ["O", 0.1399, 0.4954, 0.7027], ["O", 0.9595, 0.018, 0.6504], ["Ba", 0.8536, 0.8539, 0.6088], ["O", 0.7457, 0.0673, 0.7683], ["O", 0.6942, 0.2038, 0.8433], ["Ba", 0.5859, 0.4059, 0.602], ["O", 0.1146, 0.4454, 0.5684], ["O", 0.1271, 0.5295, 0.8144], ["O", 0.4522, 0.5092, 0.5794], ["O", 0.6603, 0.8761, 0.9644], ["Ba", 0.738, 0.569, 0.7231], ["Be", 0.9961, 0.062, 0.8266], ["Ba", 0.1106, 0.5984, 0.7495], ["O", 0.3094, 0.4487, 0.928], ["O", 0.5486, 0.7732, 0.642], ["O", 0.8389, 0.6583, 0.9641], ["Ba", 0.0625, 0.4051, 0.9339]]}, "structure_after_r2scan": {"lattice_angstrom": [[9.567, 5.524, 0.0], [-9.567, 5.524, 0.0], [0.0, 0.0, 51.648]], "sites_fractional": [["Ga", 0.0143, 0.4936, 0.5417], ["Ga", 0.1623, 0.827, 0.5453], ["Ga", 0.0101, 0.0103, 0.5467], ["Ga", 0.1613, 0.3478, 0.5414], ["Ga", 0.3321, 0.6648, 0.5363], ["Ga", 0.3427, 0.1775, 0.5457], ["Ga", 0.5001, 0.5043, 0.5459], ["Ga", 0.6708, 0.8343, 0.5461], ["Ga", 0.4927, 0.9957, 0.5465], ["Ga", 0.6837, 0.3356, 0.5454], ["Ga", 0.8339, 0.6637, 0.5467], ["Ga", 0.8275, 0.1599, 0.5351], ["N", 0.1678, 0.6674, 0.529], ["N", 0.3297, 0.0007, 0.5326], ["N", 0.1736, 0.1803, 0.5324], ["N", 0.3355, 0.5003, 0.5292], ["N", 0.5017, 0.834, 0.5317], ["N", 0.5145, 0.3419, 0.5327], ["N", 0.6684, 0.6679, 0.5322], ["N", 0.8371, 0.9974, 0.5311], ["N", 0.6594, 0.1594, 0.5308], ["N", 0.8472, 0.5031, 0.5318], ["N", 0.9997, 0.8364, 0.5329], ["N", 0.9909, 0.3238, 0.527], ["Ga", 0.1655, 0.6678, 0.4918], ["Ga", 0.3323, 0.0002, 0.4945], ["Ga", 0.1678, 0.1678, 0.4942], ["Ga", 0.3348, 0.4987, 0.4918], ["Ga", 0.5028, 0.836, 0.4933], ["Ga", 0.5022, 0.335, 0.4946], ["Ga", 0.6671, 0.6664, 0.4945], ["Ga", 0.8345, 0.9968, 0.4929], ["Ga", 0.6629, 0.1662, 0.4927], ["Ga", 0.8347, 0.5012, 0.494], ["Ga", 0.9993, 0.8332, 0.4948], ["Ga", 0.0002, 0.3336, 0.4904], ["N", 0.0, 0.5, 0.4806], ["N", 0.1667, 0.8333, 0.4806], ["N", 0.0, 0.0, 0.4806], ["N", 0.1667, 0.3333, 0.4806], ["N", 0.3333, 0.6667, 0.4806], ["N", 0.3333, 0.1667, 0.4806], ["N", 0.5, 0.5, 0.4806], ["N", 0.6667, 0.8333, 0.4806], ["N", 0.5, 0.0, 0.4806], ["N", 0.6667, 0.3333, 0.4806], ["N", 0.8333, 0.6667, 0.4806], ["N", 0.8333, 0.1667, 0.4806], ["Ga", 0.0, 0.5, 0.4427], ["Ga", 0.1667, 0.8333, 0.4427], ["Ga", 0.0, 0.0, 0.4427], ["Ga", 0.1667, 0.3333, 0.4427], ["Ga", 0.3333, 0.6667, 0.4427], ["Ga", 0.3333, 0.1667, 0.4427], ["Ga", 0.5, 0.5, 0.4427], ["Ga", 0.6667, 0.8333, 0.4427], ["Ga", 0.5, 0.0, 0.4427], ["Ga", 0.6667, 0.3333, 0.4427], ["Ga", 0.8333, 0.6667, 0.4427], ["Ga", 0.8333, 0.1667, 0.4427], ["N", 0.1667, 0.6667, 0.4303], ["N", 0.3333, 1.0, 0.4303], ["N", 0.1667, 0.1667, 0.4303], ["N", 0.3333, 0.5, 0.4303], ["N", 0.5, 0.8333, 0.4303], ["N", 0.5, 0.3333, 0.4303], ["N", 0.6667, 0.6667, 0.4303], ["N", 0.8333, 1.0, 0.4303], ["N", 0.6667, 0.1667, 0.4303], ["N", 0.8333, 0.5, 0.4303], ["N", 0.0, 0.8333, 0.4303], ["N", 1.0, 0.3333, 0.4303], ["Ga", 0.1667, 0.6667, 0.3924], ["Ga", 0.3333, 1.0, 0.3924], ["Ga", 0.1667, 0.1667, 0.3924], ["Ga", 0.3333, 0.5, 0.3924], ["Ga", 0.5, 0.8333, 0.3924], ["Ga", 0.5, 0.3333, 0.3924], ["Ga", 0.6667, 0.6667, 0.3924], ["Ga", 0.8333, 1.0, 0.3924], ["Ga", 0.6667, 0.1667, 0.3924], ["Ga", 0.8333, 0.5, 0.3924], ["Ga", 0.0, 0.8333, 0.3924], ["Ga", 1.0, 0.3333, 0.3924], ["N", 0.0, 0.5, 0.38], ["N", 0.1667, 0.8333, 0.38], ["N", 0.0, 0.0, 0.38], ["N", 0.1667, 0.3333, 0.38], ["N", 0.3333, 0.6667, 0.38], ["N", 0.3333, 0.1667, 0.38], ["N", 0.5, 0.5, 0.38], ["N", 0.6667, 0.8333, 0.38], ["N", 0.5, 0.0, 0.38], ["N", 0.6667, 0.3333, 0.38], ["N", 0.8333, 0.6667, 0.38], ["N", 0.8333, 0.1667, 0.38], ["Ga", 0.0, 0.5, 0.3421], ["Ga", 0.1667, 0.8333, 0.3421], ["Ga", 0.0, 0.0, 0.3421], ["Ga", 0.1667, 0.3333, 0.3421], ["Ga", 0.3333, 0.6667, 0.3421], ["Ga", 0.3333, 0.1667, 0.3421], ["Ga", 0.5, 0.5, 0.3421], ["Ga", 0.6667, 0.8333, 0.3421], ["Ga", 0.5, 0.0, 0.3421], ["Ga", 0.6667, 0.3333, 0.3421], ["Ga", 0.8333, 0.6667, 0.3421], ["Ga", 0.8333, 0.1667, 0.3421], ["N", 0.1667, 0.6667, 0.3297], ["N", 0.3333, 1.0, 0.3297], ["N", 0.1667, 0.1667, 0.3297], ["N", 0.3333, 0.5, 0.3297], ["N", 0.5, 0.8333, 0.3297], ["N", 0.5, 0.3333, 0.3297], ["N", 0.6667, 0.6667, 0.3297], ["N", 0.8333, 1.0, 0.3297], ["N", 0.6667, 0.1667, 0.3297], ["N", 0.8333, 0.5, 0.3297], ["N", 0.0, 0.8333, 0.3297], ["N", 1.0, 0.3333, 0.3297], ["H", 0.3333, 1.0, 0.31], ["H", 0.1667, 0.1667, 0.31], ["H", 0.3333, 0.5, 0.31], ["H", 0.5, 0.8333, 0.31], ["H", 0.6667, 0.6667, 0.31], ["H", 0.6667, 0.1667, 0.31], ["H", 0.8333, 0.5, 0.31], ["H", 0.0, 0.8333, 0.31], ["H", 1.0, 0.3333, 0.31], ["Ga", 0.9985, 0.505, 0.9985], ["Ga", 0.1631, 0.8306, 0.0094], ["Ga", 0.9951, 0.0028, 0.9971], ["Ga", 0.1705, 0.3373, 0.0051], ["Ga", 0.33, 0.6611, 0.9982], ["Ga", 0.3464, 0.1584, 0.9993], ["Ga", 0.5022, 0.5051, 0.9991], ["Ga", 0.6626, 0.841, 0.9981], ["Ga", 0.4884, 0.009, 0.0001], ["Ga", 0.6685, 0.3351, 0.9972], ["Ga", 0.8276, 0.6678, 0.9996], ["Ga", 0.8372, 0.1664, 0.9973], ["N", 0.1658, 0.6643, 0.0128], ["N", 0.3256, 0.9957, 0.0169], ["N", 0.173, 0.1666, 0.0095], ["N", 0.3364, 0.5014, 0.0139], ["N", 0.4904, 0.8368, 0.0107], ["N", 0.5018, 0.3346, 0.0111], ["N", 0.6654, 0.6736, 0.012], ["N", 0.8343, 0.0026, 0.0124], ["N", 0.6684, 0.1678, 0.0105], ["N", 0.8318, 0.5021, 0.0127], ["N", 0.9968, 0.8364, 0.0119], ["N", 0.0017, 0.3379, 0.0115], ["Ga", 0.1668, 0.6632, 0.0509], ["Ga", 0.3348, 0.0013, 0.0531], ["Ga", 0.1677, 0.1648, 0.0496], ["Ga", 0.3355, 0.5014, 0.051], ["Ga", 0.4988, 0.834, 0.049], ["Ga", 0.5013, 0.3344, 0.0493], ["Ga", 0.6663, 0.6681, 0.0496], ["Ga", 0.8327, 0.0002, 0.0496], ["Ga", 0.6678, 0.1676, 0.0491], ["Ga", 0.8324, 0.4998, 0.0498], ["Ga", 0.996, 0.8335, 0.0506], ["Ga", 0.9981, 0.3335, 0.05], ["N", 0.0, 0.5, 0.0627], ["N", 0.1667, 0.8333, 0.0627], ["N", 0.0, 0.0, 0.0627], ["N", 0.1667, 0.3333, 0.0627], ["N", 0.3333, 0.6667, 0.0627], ["N", 0.3333, 0.1667, 0.0627], ["N", 0.5, 0.5, 0.0627], ["N", 0.6667, 0.8333, 0.0627], ["N", 0.5, 0.0, 0.0627], ["N", 0.6667, 0.3333, 0.0627], ["N", 0.8333, 0.6667, 0.0627], ["N", 0.8333, 0.1667, 0.0627], ["Ga", 0.0, 0.5, 0.1006], ["Ga", 0.1667, 0.8333, 0.1006], ["Ga", 0.0, 0.0, 0.1006], ["Ga", 0.1667, 0.3333, 0.1006], ["Ga", 0.3333, 0.6667, 0.1006], ["Ga", 0.3333, 0.1667, 0.1006], ["Ga", 0.5, 0.5, 0.1006], ["Ga", 0.6667, 0.8333, 0.1006], ["Ga", 0.5, 0.0, 0.1006], ["Ga", 0.6667, 0.3333, 0.1006], ["Ga", 0.8333, 0.6667, 0.1006], ["Ga", 0.8333, 0.1667, 0.1006], ["N", 0.1667, 0.6667, 0.113], ["N", 0.3333, 1.0, 0.113], ["N", 0.1667, 0.1667, 0.113], ["N", 0.3333, 0.5, 0.113], ["N", 0.5, 0.8333, 0.113], ["N", 0.5, 0.3333, 0.113], ["N", 0.6667, 0.6667, 0.113], ["N", 0.8333, 1.0, 0.113], ["N", 0.6667, 0.1667, 0.113], ["N", 0.8333, 0.5, 0.113], ["N", 0.0, 0.8333, 0.113], ["N", 1.0, 0.3333, 0.113], ["Ga", 0.1667, 0.6667, 0.1509], ["Ga", 0.3333, 1.0, 0.1509], ["Ga", 0.1667, 0.1667, 0.1509], ["Ga", 0.3333, 0.5, 0.1509], ["Ga", 0.5, 0.8333, 0.1509], ["Ga", 0.5, 0.3333, 0.1509], ["Ga", 0.6667, 0.6667, 0.1509], ["Ga", 0.8333, 1.0, 0.1509], ["Ga", 0.6667, 0.1667, 0.1509], ["Ga", 0.8333, 0.5, 0.1509], ["Ga", 0.0, 0.8333, 0.1509], ["Ga", 1.0, 0.3333, 0.1509], ["N", 0.0, 0.5, 0.1633], ["N", 0.1667, 0.8333, 0.1633], ["N", 0.0, 0.0, 0.1633], ["N", 0.1667, 0.3333, 0.1633], ["N", 0.3333, 0.6667, 0.1633], ["N", 0.3333, 0.1667, 0.1633], ["N", 0.5, 0.5, 0.1633], ["N", 0.6667, 0.8333, 0.1633], ["N", 0.5, 0.0, 0.1633], ["N", 0.6667, 0.3333, 0.1633], ["N", 0.8333, 0.6667, 0.1633], ["N", 0.8333, 0.1667, 0.1633], ["Ga", 0.0, 0.5, 0.2011], ["Ga", 0.1667, 0.8333, 0.2011], ["Ga", 0.0, 0.0, 0.2011], ["Ga", 0.1667, 0.3333, 0.2011], ["Ga", 0.3333, 0.6667, 0.2011], ["Ga", 0.3333, 0.1667, 0.2011], ["Ga", 0.5, 0.5, 0.2011], ["Ga", 0.6667, 0.8333, 0.2011], ["Ga", 0.5, 0.0, 0.2011], ["Ga", 0.6667, 0.3333, 0.2011], ["Ga", 0.8333, 0.6667, 0.2011], ["Ga", 0.8333, 0.1667, 0.2011], ["N", 0.1667, 0.6667, 0.2135], ["N", 0.3333, 1.0, 0.2135], ["N", 0.1667, 0.1667, 0.2135], ["N", 0.3333, 0.5, 0.2135], ["N", 0.5, 0.8333, 0.2135], ["N", 0.5, 0.3333, 0.2135], ["N", 0.6667, 0.6667, 0.2135], ["N", 0.8333, 1.0, 0.2135], ["N", 0.6667, 0.1667, 0.2135], ["N", 0.8333, 0.5, 0.2135], ["N", 0.0, 0.8333, 0.2135], ["N", 1.0, 0.3333, 0.2135], ["H", 0.3333, 1.0, 0.2333], ["H", 0.1667, 0.1667, 0.2333], ["H", 0.3333, 0.5, 0.2333], ["H", 0.5, 0.8333, 0.2333], ["H", 0.6667, 0.6667, 0.2333], ["H", 0.6667, 0.1667, 0.2333], ["H", 0.8333, 0.5, 0.2333], ["H", 0.0, 0.8333, 0.2333], ["H", 1.0, 0.3333, 0.2333], ["O", 0.3744, 0.3063, 0.6401], ["Ba", 0.6704, 0.3855, 0.7969], ["O", 0.4873, 0.9824, 0.5816], ["Ba", 0.2174, 0.2995, 0.6018], ["O", 0.8967, 0.7974, 0.7217], ["Ba", 0.9875, 0.5505, 0.6032], ["O", 0.1723, 0.3196, 0.8669], ["Be", 0.438, 0.2192, 0.7546], ["O", 0.8759, 0.1733, 0.963], ["O", 0.4953, 0.8471, 0.9024], ["O", 0.2599, 0.1426, 0.75], ["O", 0.9642, 0.9065, 0.8027], ["Ba", 0.6946, 0.9762, 0.6711], ["O", 0.0824, 0.4558, 0.6381], ["O", 0.1519, 0.7752, 0.579], ["O", 0.8521, 0.0329, 0.9196], ["Ba", 0.8566, 0.5846, 0.886], ["Ba", 0.4314, 0.7203, 0.6004], ["O", 0.3613, 0.6712, 0.7639], ["O", 0.3641, 0.205, 0.5803], ["O", 0.2521, 0.8853, 0.6533], ["Ba", 0.3412, 0.9048, 0.7405], ["O", 0.5871, 0.4908, 0.8959], ["O", 0.7634, 0.6734, 0.7796], ["O", 0.4584, 0.1876, 0.7216], ["Ba", 0.0656, 0.0638, 0.8897], ["O", 0.3561, 0.3201, 0.8317], ["O", 0.2033, 0.1274, 0.6993], ["Ba", 0.5244, 0.9732, 0.807], ["O", 0.6708, 0.1746, 0.6472], ["O", 0.5124, 0.74, 0.8394], ["O", 0.8969, 0.1852, 0.7024], ["O", 0.7409, 0.325, 0.5785], ["Ba", 0.9993, 0.046, 0.7364], ["Ba", 0.8856, 0.3999, 0.6686], ["Ba", 0.6909, 0.1676, 0.7351], ["O", 0.4239, 0.0884, 0.9724], ["O", 0.9863, 0.9965, 0.9618], ["Ba", 0.7264, 0.7084, 0.8269], ["O", 0.4772, 0.1277, 0.7744], ["Ba", 0.502, 0.2593, 0.8614], ["Ba", 0.7244, 0.1183, 0.6032], ["O", 0.8269, 0.3917, 0.7633], ["Be", 0.915, 0.7936, 0.7802], ["O", 0.0617, 0.5376, 0.8905], ["Be", 0.3588, 0.5205, 0.9527], ["Ba", 0.2498, 0.0935, 0.7997], ["O", 0.0445, 0.2969, 0.7461], ["Ba", 0.6071, 0.7884, 0.743], ["Ba", 0.3487, 0.5481, 0.8065], ["Ba", 0.0095, 0.8304, 0.675], ["Be", 0.0158, 0.311, 0.7169], ["O", 0.2814, 0.5897, 0.9658], ["Ba", 0.6771, 0.9608, 0.8672], ["Be", 0.8959, 0.058, 0.9485], ["O", 0.6772, 0.8635, 0.5807], ["O", 0.6978, 0.3715, 0.9624], ["Ba", 0.9268, 0.2312, 0.7895], ["O", 0.5188, 0.9081, 0.7104], ["O", 0.0778, 0.162, 0.8241], ["O", 0.3505, 0.1025, 0.8979], ["O", 0.8105, 0.6324, 0.5812], ["Ba", 0.7084, 0.7428, 0.9306], ["O", 0.9818, 0.5363, 0.9641], ["O", 0.8428, 0.5585, 0.839], ["O", 0.2876, 0.9221, 0.8328], ["O", 0.8886, 0.9378, 0.8513], ["Ba", 0.284, 0.9841, 0.6065], ["O", 0.4997, 0.3784, 0.7629], ["Ba", 0.5661, 0.5565, 0.6641], ["Be", 0.2047, 0.2706, 0.8414], ["O", 0.0268, 0.0452, 0.5813], ["Ba", 0.3815, 0.5539, 0.8825], ["Ba", 0.2787, 0.8552, 0.8805], ["O", 0.11, 0.7469, 0.7166], ["Ba", 0.9721, 0.3661, 0.8524], ["O", 0.8137, 0.5841, 0.6548], ["Ba", 0.2841, 0.6919, 0.6751], ["Ba", 0.1118, 0.24, 0.6666], ["Ba", 0.4249, 0.1337, 0.6696], ["Ba", 0.4573, 0.3143, 0.9318], ["O", 0.5354, 0.5732, 0.7102], ["O", 0.0349, 0.7885, 0.7641], ["O", 0.0057, 0.8182, 0.9071], ["Ba", 0.6082, 0.0284, 0.936], ["O", 0.4884, 0.5207, 0.9646], ["Be", 0.8318, 0.5149, 0.9614], ["Be", 0.0154, 0.7795, 0.7337], ["Be", 0.3017, 0.1484, 0.7212], ["Ba", 0.0712, 0.7026, 0.814], ["Ba", 0.0971, 0.8352, 0.9469], ["Ba", 0.326, 0.4232, 0.7361], ["O", 0.1166, 0.4483, 0.7032], ["O", 0.9289, 0.0017, 0.6503], ["Ba", 0.8528, 0.8447, 0.6095], ["O", 0.7126, 0.0199, 0.7697], ["O", 0.6785, 0.1661, 0.8413], ["Ba", 0.5908, 0.4066, 0.6044], ["O", 0.1215, 0.4535, 0.5683], ["O", 0.1003, 0.489, 0.8116], ["O", 0.456, 0.5116, 0.5798], ["O", 0.657, 0.8718, 0.9643], ["Ba", 0.7163, 0.5349, 0.7348], ["Be", 0.9733, 0.0019, 0.8264], ["Ba", 0.0847, 0.5539, 0.7507], ["O", 0.299, 0.4328, 0.9284], ["O", 0.5176, 0.7437, 0.6444], ["O", 0.8328, 0.657, 0.964], ["Ba", 0.0608, 0.4093, 0.931]]}, "definitions": "The barrier for holes is the channel's valence edge less the insulator's, and that for electrons is the insulator's conduction edge less the channel's. By our own rule, the glass's valence edge passes over one filled level for every 20 anions, which in oxides usually puts it 0.2 to 0.7 eV under the highest, and with nitrogen can put it further. Its conduction edge passes over up to as many empty levels that are spread over fewer than ten atoms.", "run_times": ["r²SCAN and HSE06 on the channel's crystal (4 atoms): 11 s on 16 vCPUs (Intel Xeon).", "melt, quench and vibrations of the glass with PET-MAD, 6 runs (100 atoms): 1,616 to 1,736 s each on 4 vCPUs (AMD EPYC).", "r²SCAN relaxation of the glass in the DFT code, 6 runs (100 atoms): 328 to 1,529 s each on 16 vCPUs (AMD EPYC, Intel Xeon).", "levels of the glass in the DFT code, once with HSE06 and twice with dielectric-dependent PBE0, 6 runs (100 atoms): 386 to 642 s each on 16 vCPUs (AMD EPYC, Intel Xeon).", "melt and quench of the insulator on the channel with PET-MAD, 10 runs (277 atoms): 682 to 1,529 s each on 16 vCPUs (AMD EPYC, Intel Xeon).", "r²SCAN relaxation of the stack in the DFT code, 10 runs (367 atoms): 481 to 1,798 s each on 16 vCPUs (AMD EPYC, Intel Xeon)."]}